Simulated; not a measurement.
{"formula": "Ba5Au2In", "space_group": "I4/mcm", "property": "Mössbauer parameters", "of": {"nucleus": "197Au"}, "method": {"name": "r²SCAN", "program": "dft", "known_error": "Those of linear gold(I) were 11 to 38% too small, and those of square-planar gold(III) up to 1.9 mm/s off, most of all where the measured one is near zero. These runs use the DFT code's usual PAW data, as the ground state did."}, "notes": ["The hyperfine field rests on the calculated magnetic order, leaves out its orbital and dipolar parts, which can be as large, and isn't given as a value. It has hardly been tested at this nucleus, and may be several times off.", "Spin–orbit coupling is left out, which can move the gradients at and beside Au and In. In our tests it moved some heavy elements' by next to nothing, and Bi's in Bi₂Se₃ by over half.", "The gradients are those of the magnetic state, whose order, uneven filling of the orbitals or slight distortion can give a site a gradient or an asymmetry that the structure's symmetry forbids.", "The line was fitted to shifts from −1.47 to +2.45 mm/s, so one outside that range may be further off."], "caution": "The crystal's structure or ground state is in some doubt; see the notes after the results.", "structure": {"cell": {"a": 8.989, "c": 16.004}, "sites": [["Ba", "4c", 0, 0, 0], ["Ba", "16l", 0.1694, 0.6694, 0.1386], ["Au", "8h", 0.3776, 0.8776, 0], ["In", "4a", 0, 0, 0.25]], "relaxed_in": "r²SCAN", "starting_structure": "a calculated one from the Alexandria database"}, "values": {"sites": {"Au": {"isomer_shift_mm_per_s": null, "quadrupole_splitting_mm_per_s": 1.86, "Vzz_1e21_V_per_m2": 16.4, "asymmetry": 0.67, "Vzz_axis": "along c", "contact_hyperfine_field_T": null}}}, "ground_state": {"method": "r²SCAN", "program": "dft", "energy_above_hull_meV_per_atom": 1, "magnetic_order": "ferromagnetic", "kind_of_order_is_decided_in_this_method": false}, "notes_on_the_results": {"notes": ["The parameters are for atoms at rest. Velocities are for the γ ray of 77.3 keV. The splitting has the sign of eQVzz, for the ground level's tabulated quadrupole moment Q of +547 mb (Stone, IAEA, INDC(NDS)-0833, 2021).", "At Au the isomer shift comes out as +6.91 mm/s.", "At Au the calculation gives a contact hyperfine field of +11.3 T, counted as positive along the crystal's net spin moment.", "By Löwdin's projections in the DFT code, Au's d orbitals hold 9.71 electrons, and dxy + dx²−y² − (dxz + dyz)/2 − dz² is −0.01, with z along the axis of Vzz. These counts move charge from anions to cations, so they compare only between sites with like neighbours, and to about 0.03 electron. A positive imbalance makes Vzz more positive, but uneven p orbitals, which aren't counted, often outweigh it.", "The isomer shift is against a source in Pt, from the density at the nucleus by a straight line that is fitted to the measured shifts of 12 sites. It misses those by nearly a fifth of their range, so the shift isn't given as a value.", "The remaining notes are on the crystal's structure and ground state.", "The magnetic order is undecided, since no order with opposed spins was tried. DFT often gives a metal weak moments that the real one lacks, so this one's may not be real."]}, "run_times": {"this_property": ["r²SCAN single point with electric field gradients (16 atoms, 288 k-points, spin-polarised): 2.8 min on 16 vCPUs (Intel Xeon).", "r²SCAN single point with electric field gradients on a coarser k-mesh as a check (16 atoms, 147 k-points, spin-polarised): 4.5 min on 4 vCPUs (Intel Xeon).", "r²SCAN single point (16 atoms, 147 k-points, spin-polarised): 48 s on 16 vCPUs (AMD EPYC).", "Together these used 75 vCPU-minutes."]}}